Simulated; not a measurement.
{"formula": "SnO2", "space_group": "P4_2/mnm", "property": "the optical frequencies, with the atoms that move in each", "method": {"name": "lattice dynamics at Γ, starting from the crystal as relaxed in PBE+D3", "program": "our DFT code", "run_in": "PBE+D3", "as_run": ["Our DFT code calculated the vibrations at Γ by perturbation theory in PBE+D3, for the relaxed crystal."], "in_general": "The harmonic frequencies at the zone centre of the primitive cell are calculated in the ground state's own method and magnetic order, for a metal or an insulator. They leave out the longitudinal shift, anharmonicity and the rest of the zone, so they can't show that a crystal is stable. Against 15 or more crystals' measurements, r²SCAN's and HSE06's highest frequency was typically 2 or 3% off, more if soft. Our DFT code gives the force constants, or VASP the forces on displaced atoms, from which our own scripts take them. The scripts impose the crystal's symmetry and the acoustic sum rule, and find the modes."}, "notes": ["Our DFT code calculated the vibrations at Γ by perturbation theory in PBE+D3, for the relaxed crystal."], "values": {"lowest_optical_vibration_at_Γ_in_cm⁻¹": 99, "highest_vibration_at_Γ_without_the_longitudinal_shift_in_cm⁻¹": 726}, "structure": {"cell": {"a": 4.794, "c": 3.23}, "sites": [["Sn", "2a", 0, 0, 0], ["O", "4f", 0.3062, 0.3062, 0]], "relaxed_in": "PBE+D3", "starting_structure": "a measured one from the Crystallography Open Database"}, "notes_on_the_results": {"notes": ["Optical vibrations at Γ in cm⁻¹, each with the element that has the largest share of its kinetic energy: 99 (100% O), 142 (92% Sn), 218 (×2, 80% O), 269 (×2, 94% Sn), 344 (100% O), 439 (79% O), 448 (×2, 100% O), 539 (92% O), 569 (×2, 92% O), 601 (100% O), 726 (100% O). In a polar crystal these are the transverse frequencies.", "Each element's frequency in cm⁻¹, if one of its atoms moved in every primitive cell, all in step, with the other atoms held, as a root mean square over sites and directions: Sn 218 and O 458. That leaves out the forces between an atom and its own copies, the nearest 3.2 Å away, so an atom that moved alone could be far faster. The root mean square of all the frequencies at Γ, with the three acoustic ones as zero, is 395 cm⁻¹."]}, "run_times": {"this_calculation": ["Our DFT code, PBE+D3 DFPT Γ-point phonons with their ground state (6 atoms, 300 k-points): 48 s on 4 vCPUs (Intel Xeon)."]}}